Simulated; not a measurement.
{"property": "hyperfine couplings of a paramagnetic defect, as ESR and ENDOR would see them", "host": "diamond", "formula": "C", "defect": "As on a site of C next to an interstitial C", "symbol": "As_C–C_i", "charge": 2, "spin_S": "1/2", "method": "Every coupling is calculated by DFT, and not measured, in the plane-wave PAW program VASP 6.6.1 (a patched build), with the tensors as in Szász, Hornos, Marsman and Gali (Phys. Rev. B 88, 075202). Each is under its method's name: the screened hybrid HSE06; DD-PBE0, an unscreened hybrid with a share of 1/ε∞ = 0.173 of exact exchange (with ε∞ from r²SCAN in our DFT code); the meta-GGA r²SCAN; or the GGA PBEsol. With less exact exchange a trapped carrier tends to spread further. The cell has 216 sites, on r²SCAN's lattice from our DFT code, with the Γ point alone, a cutoff of 400 eV and the PAW files As_GW and C. The starting structure and the spin came from an earlier search over sites, shapes and spins, in r²SCAN and HSE06 in our DFT code. HSE06 relaxed it at that spin, aiming at forces under 0.05 eV/Å. Each method was then made self-consistent at that one structure and spin, from HSE06's orbitals. The contact term includes VASP's perturbative term for the core's polarisation at C, which VASP finds with a GGA's potential in every method. It leaves out the frozen core's polarisation at As. The calculation is scalar-relativistic, with no spin–orbit coupling, and so has no g shift and no orbital term. It has no vibrations either. Nuclear spins, moments and abundances are from EasySpin's table, after Stone (IAEA INDC(NDS)-0658 and 0650).", "lab_check": "For nuclei other than transition-metal guests' own, the method passed its check against 73 measured couplings of 45 centres: HSE06's median error in a coupling's size was 7%, with 65 within 30%. DD-PBE0's was 7%, r²SCAN's 10% and PBEsol's 19%. HSE06's median error in 16 measured quadrupole couplings' sizes was 8%, and 58 of 71 centres had the point group of their source's model. Signs weren't checked, and many of the measured values were read from abstracts or from others' tables. Another 8 measured centres have no finished calculation.", "known_error": "In tests in HSE06 on a few centres, the largest coupling of the atom with the most spin changed by up to 7% in a cell twice as large (5 centres, in SiC, AlN, Si₃N₄ and HfO₂), by up to 3% with a higher cutoff and finer grids (9 centres), and by under 1% when relaxed further (10). In the first two of those tests, weaker couplings changed by up to 11% and 6%. All of those were at the Γ point. For five more centres in smaller cells of InGaZnO₄, In₂O₃ and ZnO, three of them at a mean-value point, the higher cutoff and finer grids changed none by over 4%. In narrower gaps the spin reaches further, and the errors are larger: for Se⁺ in Si, in PBEsol, 512 sites on a mesh changed the nearest Si's coupling by about 20%, and a weaker one by over a factor of two. Each PAW file was tested on a few small radicals or free ions, against all-electron X2C in PySCF in the same functional, with the coupling's operator by our own code. Each isotope below has VASP's error in a for the worst test with s-like spin, and for the worst with pure p or d spin, whose a comes from polarisation alone, where there was such a test. Those errors are percentages of the all-electron HSE06 value, and a positive one lies on the side away from zero. With p or d spin, much of r²SCAN's and PBEsol's difference from HSE06 in a is this error in the core's treatment, so b and the atoms' spins compare the functionals more fairly. The field gradients weren't tested in that way. Quadrupole couplings of B, Zn, Ga, Ge and In may be somewhat off. Searching 61 defects again, with three times the random moves, found a lower state at 7 of their 183 stable charges (4%).", "definitions": "Couplings are for H = S·A·I, with the state's whole spin S, and include the sign of the isotope's magnetic moment. The isotropic part a is the contact term. The axial part b is half of the dipolar principal value of largest size, so an axial tensor has a + 2b along its axis and a − b across it. At g = 2, 28.0 MHz splits a line by 1 mT. Vzz is the electric field gradient's principal value of largest size, and η is |Vxx − Vyy|/|Vzz|. In the methods other than HSE06, b and Vzz are from the principal values whose axes lie nearest to HSE06's. An atom's spin is the net spin, in electrons, of all the space that is nearer to it than to any other atom, so a vacancy's is shared among its neighbours. The parts by angular momentum are those within its PAW sphere, which misses much of a diffuse orbital and can take in some of a neighbour's. Places are in Å from the defect's middle. They and the axes are in the Cartesian frame of the primitive cell below. A small v is a vacancy.", "structure_in_HSE06": {"in_words": "One As lies on a 4-fold site of C, with 4 C at 1.78 to 1.82 Å. One C lies 0.67 Å from a 4-fold site of C, with 3 C at 1.31 to 1.40 Å. Those two atoms are 2.61 Å apart. Of the host's other atoms, these have drawn apart: C–C from 1.54 to 2.30 Å and C–C from 1.54 to 2.15 Å.", "atoms_as_element_x_y_z_spin": ["C -0.66 0.65 -0.66 0.00", "As 1.13 -0.02 1.13 0.02", "C -0.48 -0.63 -0.47 0.59", "C -1.56 1.07 -1.57 0.02", "C 0.23 1.28 0.22 0.09", "C 2.22 -1.04 0.16 0.01", "C 0.16 -1.04 2.22 0.01", "C 2.19 1.00 2.19 0.04", "C -2.42 1.88 -0.57 0.00", "C -0.57 1.88 -2.43 0.00"]}, "spin_on_all_atoms_by_element": {"HSE06": {"As": 0.02, "C": 0.98}, "DD-PBE0": {"As": 0.02, "C": 0.98}, "r²SCAN": {"As": 0.01, "C": 0.99}, "PBEsol": {"As": 0.03, "C": 0.97}}, "isotopes": {"¹³C": {"I": "1/2", "γ/2π_MHz/T": 10.708, "natural_abundance_percent": 1.07, "tests_on_radicals": {"with s-like spin": {"all_electron_a_in_HSE06_MHz": 288, "VASP's_error_percent": {"HSE06": 1, "r²SCAN": 9, "PBEsol": 5}}, "with pure p spin": {"all_electron_a_in_HSE06_MHz": 83.2, "VASP's_error_percent": {"HSE06": 5, "r²SCAN": 40, "PBEsol": 19}}, "VASP's_error_in_b_in_HSE06_percent": 3}}, "⁷⁵As": {"I": "3/2", "γ/2π_MHz/T": 7.315, "Q_barn": 0.314, "natural_abundance_percent": 100.0, "tests_on_radicals": {"with s-like spin": {"all_electron_a_in_HSE06_MHz": 1127, "VASP's_error_percent": {"HSE06": 2, "r²SCAN": -3, "PBEsol": 3}}, "with pure p spin": {"all_electron_a_in_HSE06_MHz": -25.0, "VASP's_error_percent": {"HSE06": 43, "r²SCAN": 218, "PBEsol": -30}}, "VASP's_error_in_b_in_HSE06_percent": 1}}}, "about_the_shells": "No symmetry was imposed on the runs. The approximate point group has those of the crystal's operations that keep the nearby atoms within 0.07 Å (0.2 Å in a flexible network, if its bonds match), and the main spins and their couplings within 15%, in HSE06 or on a mesh if one was run. Spins and tensors are averaged over it, since the supercell and its k-point often have less symmetry than the defect. Where they split like nuclei by more than that, the group found is too low. A shell is the nuclei of one element that lie about as far from the defect's middle and whose principal values match within about 5% of the largest, by symmetry or by chance. Its values are their mean, and its place, neighbours and axis are those of one of them. Only the defect's own atoms, those with the most spin and the most strongly coupled are given, and none that lies nearly as close to the defect's image in the next cell. The values are for one frozen structure, whose spin can be gathered on fewer atoms than ESR finds. A real centre that hops or tunnels between like distortions shows their average, and one on another of the host's sites may differ.", "approximate_point_group": "Cs", "shells": [{"nucleus": "¹³C", "count": 1, "role": "the defect's own and the one with the most spin in HSE06", "place_Å": "-0.48 -0.63 -0.47", "neighbours": "3 C at 1.31 to 1.43 Å", "spin_on_each_atom": {"HSE06": 0.586, "DD-PBE0": 0.571, "r²SCAN": 0.588, "PBEsol": 0.509}, "spin_in_its_sphere_in_HSE06": {"s": 0.028, "p": 0.371}, "isotropic_a_MHz": {"HSE06": 118, "DD-PBE0": 109, "r²SCAN": 161, "PBEsol": 81.6}, "core's_part_of_a_in_HSE06_MHz": -80.3, "axial_b_MHz": {"HSE06": 69.0, "DD-PBE0": 67.8, "r²SCAN": 71.1, "PBEsol": 60.2}, "principal_values_in_HSE06_MHz": [256, 50.0, 48.0], "axis_of_b_in_HSE06": "0.70 0.17 0.70"}, {"nucleus": "⁷⁵As", "count": 1, "role": "the defect's own", "place_Å": "1.13 -0.02 1.13", "from_the_nearest_atom_with_the_most_spin_Å": 2.35, "neighbours": "4 C at 1.78 to 1.82 Å", "spin_on_each_atom": {"HSE06": 0.017, "DD-PBE0": 0.018, "r²SCAN": 0.012, "PBEsol": 0.025}, "spin_in_its_sphere_in_HSE06": {"s": -0.002, "p": -0.015, "d": 0.028}, "isotropic_a_MHz": {"HSE06": -42.6, "DD-PBE0": -35.7, "r²SCAN": -40.7, "PBEsol": -13.3}, "axial_b_MHz": {"HSE06": -4.32, "DD-PBE0": -3.69, "r²SCAN": -5.43, "PBEsol": -1.53}, "principal_values_in_HSE06_MHz": [-51.2, -40.2, -36.3], "axis_of_b_in_HSE06": "0.71 -0.01 0.71", "quadrupole_coupling_eQVzz/h_MHz": {"HSE06": 44.2, "DD-PBE0": 43.4, "r²SCAN": 40.1, "PBEsol": 39.9}, "η_in_HSE06": 0.15}, {"nucleus": "¹³C", "count": 1, "role": "the defect's own", "place_Å": "-0.66 0.65 -0.66", "from_the_nearest_atom_with_the_most_spin_Å": 1.31, "neighbours": "3 C at 1.31 to 1.40 Å", "spin_on_each_atom": {"HSE06": 0.001, "DD-PBE0": 0.002, "r²SCAN": -0.013, "PBEsol": 0.007}, "spin_in_its_sphere_in_HSE06": {"s": -0.003, "p": -0.01}, "isotropic_a_MHz": {"HSE06": -24.4, "DD-PBE0": -22.7, "r²SCAN": -25.5, "PBEsol": -18.2}, "core's_part_of_a_in_HSE06_MHz": 1.61, "axial_b_MHz": {"HSE06": -2.41, "DD-PBE0": -2.45, "r²SCAN": -3.92, "PBEsol": -2.06}, "principal_values_in_HSE06_MHz": [-29.2, -23.4, -20.5], "axis_of_b_in_HSE06": "0.71 0.00 -0.71"}, {"nucleus": "¹³C", "count": 1, "place_Å": "0.23 1.28 0.22", "from_the_nearest_atom_with_the_most_spin_Å": 2.15, "neighbours": "3 C at 1.40 to 1.49 Å and 1 As at 1.82 Å", "spin_on_each_atom": {"HSE06": 0.086, "DD-PBE0": 0.086, "r²SCAN": 0.089, "PBEsol": 0.084}, "spin_in_its_sphere_in_HSE06": {"s": 0.012, "p": 0.057}, "isotropic_a_MHz": {"HSE06": 78.2, "DD-PBE0": 77.2, "r²SCAN": 85.9, "PBEsol": 74.9}, "core's_part_of_a_in_HSE06_MHz": -11.2, "axial_b_MHz": {"HSE06": 11.1, "DD-PBE0": 11.1, "r²SCAN": 11.6, "PBEsol": 10.6}, "principal_values_in_HSE06_MHz": [100, 68.5, 65.6], "axis_of_b_in_HSE06": "0.01 1.00 0.01"}, {"nucleus": "¹³C", "count": 1, "place_Å": "-1.56 1.07 -1.57", "from_the_nearest_atom_with_the_most_spin_Å": 2.3, "neighbours": "4 C at 1.35 to 1.55 Å", "spin_on_each_atom": {"HSE06": 0.023, "DD-PBE0": 0.022, "r²SCAN": 0.025, "PBEsol": 0.021}, "spin_in_its_sphere_in_HSE06": {"s": 0.005, "p": 0.015}, "isotropic_a_MHz": {"HSE06": 34.4, "DD-PBE0": 34.3, "r²SCAN": 37.6, "PBEsol": 34.8}, "core's_part_of_a_in_HSE06_MHz": -2.62, "axial_b_MHz": {"HSE06": 3.59, "DD-PBE0": 3.53, "r²SCAN": 3.63, "PBEsol": 3.19}, "principal_values_in_HSE06_MHz": [41.6, 31.1, 30.6], "axis_of_b_in_HSE06": "-0.49 0.72 -0.49"}, {"nucleus": "¹³C", "count": 2, "place_Å": "-0.57 -1.86 -2.40", "from_the_nearest_atom_with_the_most_spin_Å": 2.29, "neighbours": "4 C at 1.52 to 1.55 Å", "spin_on_each_atom": {"HSE06": 0.037, "DD-PBE0": 0.037, "r²SCAN": 0.038, "PBEsol": 0.037}, "spin_in_its_sphere_in_HSE06": {"s": 0.005, "p": 0.024}, "isotropic_a_MHz": {"HSE06": 30.8, "DD-PBE0": 29.7, "r²SCAN": 33.9, "PBEsol": 26.4}, "core's_part_of_a_in_HSE06_MHz": -4.53, "axial_b_MHz": {"HSE06": 5.1, "DD-PBE0": 5.11, "r²SCAN": 5.2, "PBEsol": 5.03}, "principal_values_in_HSE06_MHz": [41.0, 26.0, 25.3], "axis_of_b_in_HSE06": "0.47 0.59 0.66"}, {"nucleus": "¹³C", "count": 2, "place_Å": "1.29 -1.94 -0.63", "from_the_nearest_atom_with_the_most_spin_Å": 2.2, "neighbours": "4 C at 1.48 to 1.58 Å", "spin_on_each_atom": {"HSE06": 0.02, "DD-PBE0": 0.019, "r²SCAN": 0.019, "PBEsol": 0.019}, "spin_in_its_sphere_in_HSE06": {"s": 0.004, "p": 0.01}, "isotropic_a_MHz": {"HSE06": 25.6, "DD-PBE0": 25.0, "r²SCAN": 27.0, "PBEsol": 23.4}, "core's_part_of_a_in_HSE06_MHz": -1.49, "axial_b_MHz": {"HSE06": 2.6, "DD-PBE0": 2.55, "r²SCAN": 2.54, "PBEsol": 2.31}, "principal_values_in_HSE06_MHz": [30.8, 23.3, 22.6], "axis_of_b_in_HSE06": "0.71 -0.66 0.25"}, {"nucleus": "¹³C", "count": 1, "place_Å": "2.19 1.00 2.19", "from_the_nearest_atom_with_the_most_spin_Å": 4.11, "neighbours": "3 C at 1.52 to 1.53 Å and 1 As at 1.81 Å", "spin_on_each_atom": {"HSE06": 0.036, "DD-PBE0": 0.037, "r²SCAN": 0.038, "PBEsol": 0.039}, "spin_in_its_sphere_in_HSE06": {"s": 0.004, "p": 0.025}, "isotropic_a_MHz": {"HSE06": 20.6, "DD-PBE0": 20.2, "r²SCAN": 23.9, "PBEsol": 19.9}, "core's_part_of_a_in_HSE06_MHz": -5.04, "axial_b_MHz": {"HSE06": 4.74, "DD-PBE0": 4.8, "r²SCAN": 4.98, "PBEsol": 5.02}, "principal_values_in_HSE06_MHz": [30.1, 15.9, 15.8], "axis_of_b_in_HSE06": "0.61 0.51 0.61"}], "agreement_between_methods": {"about": "Each is against HSE06. The overlap is 1 − Σ|s − s′|/Σ(|s| + |s′|) over all atoms, and is 1 where their spins are the same. The counts and the mean are over the shells above that have a principal value of 5 MHz or more in HSE06, and the mean is of the changes' sizes, in the principal value whose axis lies nearest to that of HSE06's largest.", "DD-PBE0": {"overlap_of_the_atoms'_spins": 0.98, "shells_with_the_same_sign_of_a": "8 of 8", "same_strongest_shell": true, "mean_change_in_the_largest_principal_value_percent": 4}, "r²SCAN": {"overlap_of_the_atoms'_spins": 0.97, "shells_with_the_same_sign_of_a": "8 of 8", "same_strongest_shell": true, "mean_change_in_the_largest_principal_value_percent": 9}, "PBEsol": {"overlap_of_the_atoms'_spins": 0.92, "shells_with_the_same_sign_of_a": "8 of 8", "same_strongest_shell": true, "mean_change_in_the_largest_principal_value_percent": 17}}, "host_crystal": {"space_group": "Fd-3m", "primitive_cell_Å": ["0.0000 1.7799 -1.7799", "-1.7799 -1.7799 0.0000", "0.0000 1.7799 1.7799"], "supercell_matrix": [[-3, 0, 3], [-3, 0, -3], [-3, -6, -3]], "nearest_image_Å": 10.7}, "run_times": ["a rough start in PBEsol or PBEsol+U, an HSE06 relaxation, and the couplings in HSE06 and then in the three other methods, in VASP (217 atoms): 2,660 s on 16 vCPUs (Intel Xeon)."]}